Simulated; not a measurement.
{"formula": "Mn2In2O7", "space_group": "Fd-3m", "property": "surface energy and band edges", "of": {"face": "(1 1 1)", "terminations": ["3 O, with Mn3In at 0.46 Å beneath it as cut", "3 O, with O at 0.25 Å beneath it as cut"]}, "method": {"name": "r²SCAN+U (U = 1.7 eV on Mn) on a slab", "program": "dft"}, "notes": ["The cut breaks 9.7 In–O (2.11 to 2.38 Å) and 7.3 Mn–O (1.89 Å) bonds per nm², for the two new faces together.", "The slab's two sides differ, so its energy and stress are their means, and any pair of numbers is in the order of the terminations.", "With a U, the d or f electrons at a face may have several states, and no other was sought.", "The slab is bare and stoichiometric. A learned potential (PET-OMat) chose its cut.", "The remaining notes are on the crystal's structure and ground state.", "In our tests on oxides, the gap in r²SCAN with a U missed measured ones by 0.5 eV on average, and was about as often too wide as too narrow.", "r²SCAN+U can choose the wrong magnetic order, or give one to a crystal that really has none."], "caution": "Some of these results are doubtful; see the notes after them.", "structure": {"origin_choice": 2, "cell": {"a": 9.734}, "sites": [["Mn", "16c", 0, 0, 0], ["In", "16d", 0.5, 0.5, 0.5], ["O", "8b", 0.375, 0.375, 0.375], ["O", "48f", 0.3309, 0.125, 0.125]], "relaxed_in": "r²SCAN+U (U = 1.7 eV on Mn)", "starting_structure": "a calculated one from the Materials Project", "slab": {"atoms": 66, "thickness_A": 16.9, "surface_cell": {"a": 6.88, "b": 6.88, "gamma": 120.0}}}, "values": {"mean_surface_energy_J_per_m2": null, "ionisation_energy_eV": null, "electron_affinity_eV": null}, "ground_state": {"method": "r²SCAN+U", "program": "dft", "energy_above_hull_meV_per_atom": 0, "magnetic_order": "ferromagnetic"}, "notes_on_the_results": {"notes": ["As cut, the slab has an electric field inside, from a polar cut or from charge that passes between its sides, and it wasn't relaxed. Another termination of this face needn't have one. Such a field tilts a slab's levels, and makes its energy depend on its thickness. So its figures are unreliable, and none is given as a value.", "The remaining notes are on the crystal's structure and ground state.", "The gap depends on the magnetic order: on the k-points of the final runs in r²SCAN+U, an order with opposed spins at +12.9 meV per Mn has a gap about 0.4 eV wider than the given order's."], "on_the_method": {"known_error": "None applies, since it gives no value."}}, "run_times": {"this_property": ["The learned potential PET-OMat, first guess at the structure, which DFT may not use (22 atoms): 7 s on 4 vCPUs (Intel Xeon).", "The learned potential PET-OMat, screening and relaxations of candidate slabs, 6 runs: from 8 s (at most 96 atoms) to 5.4 min (at most 200 atoms, 4 faces) on 16 vCPUs, summing to 13 min.", "r²SCAN+U single point, 8 runs (spin-polarised): from 13 s (22 atoms, 45 k-points) to 6.7 min (22 atoms, 768 k-points) on 4 vCPUs, summing to 16 min.", "r²SCAN+U single point, 8 runs (spin-polarised): from 6 s (66 atoms, 64 k-points, cell with vacuum) to 68 s (132 atoms, 40 k-points, cell with vacuum) on one H100 GPU, summing to 3.3 min.", "r²SCAN+U single point, 8 runs (spin-polarised): from 33 s (66 atoms, 4 k-points, cell with vacuum) to 13 min (110 atoms, 32 k-points, cell with vacuum) on 16 vCPUs (AMD EPYC), summing to 24 min.", "r²SCAN+U single point, 4 runs (spin-polarised, cell with vacuum): from 5.6 min (132 atoms, 6 k-points) to 22 min (132 atoms, 40 k-points) on 32 vCPUs, summing to 67 min.", "r²SCAN+U relaxation in a fixed cell, 4 runs (spin-polarised, cell with vacuum): from 91 s (66 atoms, 6 k-points, 6 steps) to 33 min (110 atoms, 18 k-points, 14 steps) on 16 vCPUs (AMD EPYC), summing to 46 min.", "r²SCAN+U relaxation in a fixed cell (176 atoms, 18 k-points, spin-polarised, cell with vacuum, 8 steps): 19 min on 32 vCPUs (AMD EPYC).", "r²SCAN+U single point with band energies (176 atoms, 32 k-points, bands at 15 k-points, spin-polarised, cell with vacuum): 26 min on 32 vCPUs (AMD EPYC).", "r²SCAN+U single point with band energies (22 atoms, 3×3×3 k-mesh, bands at 1 k-point, spin-polarised): 8 s on 4 vCPUs (Intel Xeon 6975P-C).", "r²SCAN+U single point with band energies (110 atoms, 9 k-points, bands at 14 k-points, spin-polarised, cell with vacuum): 4.3 min on 16 vCPUs (AMD EPYC).", "HSE06 single point with band energies (22 atoms, 3×3×3 k-mesh, bands at 1 k-point, spin-polarised): 21 s on 16 vCPUs (AMD EPYC).", "HSE06 single point (110 atoms, 9 k-points, spin-polarised, cell with vacuum): 2.8 h on 32 vCPUs (AMD EPYC).", "HSE06 single point (66 atoms, 4 k-points, spin-polarised, cell with vacuum): 3.0 min on 16 vCPUs (AMD EPYC).", "Together these used 174 vCPU-hours and 3.3 min of an H100.", "These runs were for 7 cuts of its faces together."]}}